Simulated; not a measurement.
{"formula": "Ba2OSe", "space_group": "P4/nmm", "property": "dielectric response", "method": {"name": "r²SCAN perturbation theory for the field, and r²SCAN+rVV10 finite displacements for the vibrations, at 0 K", "program": "dft", "known_error": "In our tests against measurements, in r²SCAN, electronic permittivities of main-group and closed-shell compounds were typically 4% too high (65 crystals), and static ones under 20 were 4% off (85, mostly measured at room temperature)."}, "notes": ["The indices and the reflectance, at normal incidence, hold well below the gap and above the vibrations, and the polarisability is by Clausius and Mossotti's relation. A single permittivity is a mean over directions, and the single index and the reflectance follow from the mean electronic permittivity. The principal indices are listed lowest first, and the birefringence is their spread.", "Tensors have x along a and y in the plane of a and b, and a Born tensor is that of the atom at its site's listed position, with a row for each direction of the field. An element's sites are numbered in the structure's order.", "The listed frequencies are harmonic, at Γ and transverse, with each degenerate set given once. Stability away from Γ wasn't calculated.", "The remaining notes are on the crystal's structure and ground state.", "The gap in r²SCAN+rVV10 is typically 20 to 30% too narrow, by our tests."], "values": {"static_permittivity": 18.4, "electronic_permittivity": 4.51, "ionic_permittivity": 13.9, "refractive_index": 2.12, "principal_refractive_indices": [2.096, 2.138, 2.138], "birefringence": 0.043, "reflectance_below_the_gap": 0.129, "electronic_polarisability_Å3_per_formula_unit": 15.0, "static_permittivity_tensor": [[21.1, 0, 0], [0, 21.1, 0], [0, 0, 13.0]], "electronic_permittivity_tensor": [[4.57, 0, 0], [0, 4.57, 0], [0, 0, 4.39]], "born_charges_e": [{"site": "Ba1", "mean": 2.78, "tensor": [[3.01, 0, 0], [0, 3.01, 0], [0, 0, 2.32]]}, {"site": "Ba2", "mean": 2.59, "tensor": [[2.39, 0, 0], [0, 2.39, 0], [0, 0, 2.98]]}, {"site": "O", "mean": -2.94, "tensor": [[-2.87, 0, 0], [0, -2.87, 0], [0, 0, -3.07]]}, {"site": "Se", "mean": -2.43, "tensor": [[-2.53, 0, 0], [0, -2.53, 0], [0, 0, -2.24]]}], "infrared_active_frequencies_cm-1": [55, 74, 86, 147, 252, 381], "permittivity_that_each_adds": [0.01, 8.61, 2.09, 0.19, 2.38, 0.6], "other_optical_frequencies_cm-1": [38, 55, 79, 99, 114, 117, 243, 409], "highest_polar_longitudinal_frequency_cm-1": 457}, "structure": {"origin_choice": 2, "cell": {"a": 4.903, "c": 9.677}, "sites": [["Ba", "2a", 0.75, 0.25, 0], ["Ba", "2c", 0.25, 0.25, 0.3445], ["O", "2c", 0.25, 0.25, 0.0948], ["Se", "2c", 0.25, 0.25, 0.6996]], "relaxed_in": "r²SCAN+rVV10", "starting_structure": "a calculated one from the Alexandria database"}, "ground_state": {"method": "r²SCAN+rVV10", "program": "dft", "energy_above_hull_meV_per_atom": 29, "magnetic_order": "none"}, "notes_on_the_results": {"notes": ["Of the 13.9 that the ions add to the mean permittivity, 8.61 comes from the vibration at 74 cm⁻¹ (kinetic energy 73% Se and 27% Ba), 2.38 from that at 252 cm⁻¹ (93% O) and 2.09 from that at 86 cm⁻¹ (70% Se and 30% Ba). The polar vibrations' mean frequency, weighted by what each adds and taken over inverse squares, is 85 cm⁻¹.", "The lowest optical vibration's kinetic energy is 61% Ba and 37% Se, and the highest one's 95% O.", "The structure's symmetry forbids piezoelectricity."]}, "run_times": {"this_property": ["r²SCAN+rVV10 finite-difference Γ-point phonons with their ground state (8 atoms, 64 k-points): 55 s on 16 vCPUs (Intel Xeon).", "r²SCAN DFPT permittivity and Born charges with their ground state (8 atoms, 64 k-points, further k-points of its own for the field's response): 23 s on 4 vCPUs (AMD EPYC).", "Together these used 16 vCPU-minutes."]}}